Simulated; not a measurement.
{"formula": "Y2Pd2In", "space_group": "C2/c", "property": "plasma frequency and Fermi velocity", "method": {"name": "r²SCAN", "program": "The DFT code and BoltzTraP2 26.3.1", "known_error": "In our tests on 28 metals, its plasma frequencies missed the measured ones by 13% in the median and were mostly too high, most of all in the magnets Fe and FeSn, at 1.7 and 2.6 times the measured."}, "notes": ["BoltzTraP2 interpolated the bands from 2100 irreducible k-points. The sums over the Fermi surface are at 300 K, without spin–orbit coupling. The plasma frequency is Drude's, unscreened. All electrons are taken to have one mean free path λ, which isn't calculated. Correlations that make electrons heavier are left out."], "caution": "The crystal's structure or ground state is in some doubt; see the notes after the results.", "structure": {"cell": {"a": 10.058, "b": 5.531, "c": 8.236, "beta": 106.05}, "sites": [["Y", "8f", 0.1495, 0.1633, 0.149], ["Pd", "8f", 0.1333, 0.3605, 0.4989], ["In", "4e", 0, 0.6868, 0.25]], "relaxed_in": "r²SCAN", "starting_structure": "a calculated one from the Alexandria database"}, "values": {"plasma_frequency_eV": 3.19, "rms_fermi_velocity_1e5_m_per_s": 3.97, "resistivity_times_mean_free_path_1e-16_ohm_m2": 20.3, "lowest_plasma_frequency_eV": 2.56, "highest_plasma_frequency_eV": 3.7, "resistivity_times_mean_free_path_along_best_axis_1e-16_ohm_m2": 15.3, "resistivity_times_mean_free_path_along_worst_axis_1e-16_ohm_m2": 30.6}, "ground_state": {"method": "r²SCAN", "program": "dft", "energy_above_hull_meV_per_atom": 53, "magnetic_order": "none"}, "notes_on_the_results": {"notes": ["The plasma frequency is 3.70 eV at 8° from the normal to the ab plane, 3.19 along b and 2.56 at 8° from a, with a root mean square of 3.19. On their own k-mesh, these sums have 0.54 states per eV and atom at the Fermi level.", "The resistivity times λ is 15.3 × 10⁻¹⁶ Ω m² at 9° from the normal to the ab plane, 20.1 along b and 30.6 at 9° from a, with a harmonic mean of 20.3.", "The remaining notes are on the crystal's structure and ground state.", "The crystal lies 53 meV per atom above another structure of this formula, one from the Materials Project in space group P4/mbm."]}, "run_times": {"this_property": ["r²SCAN single point with band energies, 8 runs (10 atoms, 200 k-points): from 12 s (bands at 115 k-points) to 39 s (bands at 320 k-points) on 16 vCPUs, summing to 3.7 min.", "BoltzTraP2, band interpolation and Boltzmann transport, 4 runs (10 atoms, 6 bands): from 4 s (115 irreducible k-points) to 17 s (2,100 irreducible k-points) on 4 vCPUs (AMD EPYC), summing to 30 s.", "Together these used 61 vCPU-minutes."]}}